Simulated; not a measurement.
{"formula": "Au4In2Si", "space_group": "P2_1/m", "property": "orbital make-up of the electronic states", "method": {"name": "r²SCAN, with Löwdin's projections of the states", "program": "our DFT code", "known_error": "In our tests on 61 crystals, our DFT code and VASP agreed within 0.05 eV on a centre and 1 point on a share nine times in ten, but another choice of orbitals often changes a share by 10 to 60% of itself, and typically moves a centre by 0.1 eV, or by 0.3 for an early metal's d and 0.7 for a metal's p."}, "notes": ["Our DFT code projects the states on free atoms' orbitals, made orthogonal by Löwdin's method, and our own script averages over energy, so counts and shares are approximate.", "A shell's centre is the mean energy of the middle 80% of its filled states, over all its element's atoms, and its marks are the means around their 10% and 90% points. Its count includes its share of the bonds, so a formally empty shell has one too.", "Energies are from the Fermi level, and states are counted down to −12 eV, or −17 for In 5s, In 5p and Si 3p. A shell may have gaps between its marks, so its centre is a mean and needn't be a level. Weight in a distant band can pull a mark far out, and the centre too.", "Densities of states are of both spins, and are converged to about 5%, except beside narrow peaks and in dips. Those at the Fermi level are averaged over about 0.1 eV, so beside a steep edge they take in its tail.", "The rest of the states lies in shells that aren't named, such as most elements' outer s, or in no orbital, as between the atoms. Most metals' empty p shells aren't projected on, so their neighbours' counts and shares take in part of that weight.", "These states are calculated without spin–orbit coupling, which would split Au 5d and In 5p."], "structure": {"cell": {"a": 5.53, "b": 6.636, "c": 8.221, "beta": 105.85}, "sites": [["Au", "2e", 0.1805, 0.25, 0.1463], ["Au", "2e", 0.7886, 0.25, 0.5753], ["Au", "4f", 0.2031, 0.0407, 0.8331], ["In", "2e", 0.2566, 0.25, 0.5023], ["In", "2e", 0.6882, 0.25, 0.8886], ["Si", "2e", 0.626, 0.25, 0.2699]], "relaxed_in": "r²SCAN", "starting_structure": "a calculated one from the Alexandria database"}, "values": {"filled_shells": {"Au 5d": {"electrons_per_atom": 9.6, "centre_eV": -4.85, "lower_mark_eV": -6.3, "upper_mark_eV": -3.3}, "In 5s": {"electrons_per_atom": 1.5, "centre_eV": -4.96, "lower_mark_eV": -8.2, "upper_mark_eV": -0.8}, "In 5p": {"electrons_per_atom": 1.9, "centre_eV": -3.82, "lower_mark_eV": -7.9, "upper_mark_eV": -0.5}, "Si 3p": {"electrons_per_atom": 2.7, "centre_eV": -4.12, "lower_mark_eV": -7.3, "upper_mark_eV": -0.7}}, "states_at_the_fermi_level_per_eV_per_atom": 0.31, "mean_states_per_eV_per_atom_in_ranges_from_the_fermi_level": {"−1.5 to 0 eV": 0.35, "−0.3 to 0 eV": 0.34, "0 to 0.3 eV": 0.32, "0 to 1.5 eV": 0.32}, "shares_at_the_fermi_level_percent": {"In 5p": 33, "Si 3p": 19, "Au 5d": 14, "In 5s": 12, "the rest": 23}, "states_at_the_fermi_level_per_eV_per_atom_of_its_element": {"Au 5d": 0.077, "In 5s": 0.12, "In 5p": 0.35, "Si 3p": 0.4}}, "ground_state": {"method": "r²SCAN", "program": "our DFT code", "energy_above_hull_meV_per_atom": 78, "magnetic_order": "none"}, "notes_on_the_results": {"notes": ["Within 1.5 eV of the Fermi level the density of states, per eV and atom and averaged over about 0.1 eV, is highest (0.40) at −1.05 eV. Within 1.5 eV of the Fermi level it is lowest (0.28) at the upper end of that range."]}, "run_times": {"this_property": ["Our DFT code, r²SCAN single point with density of states (14 atoms, 210 k-points, 1,170-point k-mesh for the density of states): 98 s on 16 vCPUs (Intel Xeon)."]}}